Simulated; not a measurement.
{"formula": "Pd7Ge2Sb", "space_group": "I4/mmm", "property": "Mössbauer parameters", "of": {"nucleus": "121Sb"}, "method": {"name": "r²SCAN", "program": "dft", "known_error": "In our tests its isomer shifts missed 16 measured ones by 0.5 mm/s on average, and its quadrupole couplings missed 83 measured ones of various elements, three of them Sb's, by 10% in the median."}, "notes": ["The parameters are for atoms at rest. Velocities are for the γ ray of 37.13 keV. The coupling is eQVzz, for the ground level's tabulated quadrupole moment Q of −543 mb (Stone, IAEA, INDC(NDS)-0833, 2021).", "The isomer shift is against InSb, from the density at the nucleus by a straight line that is fitted to the measured shifts of 16 sites. In our tests that line put InSb itself at +0.47 mm/s, and not at zero. How well it ranks similar crystals hasn't been tested.", "Spin–orbit coupling is left out, which can move the gradients at and beside Sb. In our tests it moved some heavy elements' by next to nothing, and Bi's in Bi₂Se₃ by over half."], "caution": "Some of these results are doubtful; see the notes after them.", "structure": {"cell": {"a": 4.028, "c": 20.092}, "sites": [["Pd", "2a", 0, 0, 0], ["Pd", "4d", 0, 0.5, 0.25], ["Pd", "8g", 0, 0.5, 0.1019], ["Ge", "4e", 0, 0, 0.1742], ["Sb", "2b", 0, 0, 0.5]], "relaxed_in": "r²SCAN", "starting_structure": "a calculated one from the Alexandria database"}, "values": {"sites": {"Sb": {"isomer_shift_mm_per_s": 0.99, "quadrupole_coupling_mm_per_s": -0.27, "Vzz_1e21_V_per_m2": 0.62, "asymmetry": 0, "Vzz_axis": "along c"}}}, "ground_state": {"method": "r²SCAN", "program": "dft", "energy_above_hull_meV_per_atom": 35, "magnetic_order": "none"}, "notes_on_the_results": {"notes": ["At Sb, a coarser mesh of k-points changes the quadrupole coupling by 0.05 mm/s.", "By Löwdin's projections, Sb's valence shell holds 1.60 s and 3.30 p electrons, of which the p orbital along the axis of Vzz holds 1.12 electrons, and the two across it 1.09 each on average. These counts move charge from anions to cations, so they compare only between sites with like neighbours, and to about 0.03 electron. In our tests an imbalance of under 0.2 electron followed the gradient poorly. In a few test crystals an s electron was worth about −19 mm/s of shift, and a p electron +1."]}, "run_times": {"this_property": ["r²SCAN single point with electric field gradients (10 atoms, 2,700 k-points): 11 s on 16 vCPUs (AMD EPYC).", "r²SCAN single point with electric field gradients (10 atoms, 1,152 k-points): 44 s on 4 vCPUs (Intel Xeon).", "r²SCAN single point (10 atoms, 576 k-points): 53 s on 4 vCPUs (Intel Xeon).", "Together these used 9.4 vCPU-minutes."]}}